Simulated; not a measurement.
{"formula": "SrCaSn2P2", "space_group": "P4mm", "property": "relaxed structure and formation energy", "method": {"name": "r²SCAN+rVV10", "program": "dft", "known_error": "On compounds with a large volume per atom in our tests, it missed measured formation enthalpies by 0.06 eV per atom and volumes by 1.7% on average. Its competing phases and elements may have used one too. Put on one zero, their energies agreed within 0.13 meV per atom in nine of ten, but about one magnetic run in fifty ended in another state."}, "notes": ["A learned potential took the relaxation's first steps, and DFT finished it. No distortion of lower symmetry was looked for, except any that an order of spins or orbitals brings, so the crystal may be unstable against one.", "The values with spin–orbit coupling rest on a further run, with no atom moved. All the others leave it out.", "The hull is built from a list of measured and predicted phases of these elements, in the same method. Most of those were relaxed by a learned potential and then loosely by DFT, which in a few left the potential's cell as it was.", "The states at the Fermi level are averaged over about 0.1 eV.", "A label such as Sn1 counts that element's sites, in the structure's order.", "Our list of phases has no other structure of this formula, so none was compared."], "structure": {"cell": {"a": 4.266, "c": 8.847}, "sites": [["Sr", "1a", 0, 0, 0], ["Ca", "1b", 0.5, 0.5, 0.3262], ["Sn", "1a", 0, 0, 0.616], ["Sn", "1b", 0.5, 0.5, 0.7175], ["P", "1a", 0, 0, 0.3393], ["P", "1b", 0.5, 0.5, 0.9965]], "relaxed_in": "r²SCAN+rVV10", "before_relaxation": {"source": "a calculated one from the Open Quantum Materials Database", "space_group": "P4mm", "cell": {"a": 4.293, "c": 8.942}, "sites": [["Sr", "1a", 0, 0, 0], ["Ca", "1b", 0.5, 0.5, 0.3248], ["Sn", "1a", 0, 0, 0.6137], ["Sn", "1b", 0.5, 0.5, 0.7181], ["P", "1a", 0, 0, 0.3371], ["P", "1b", 0.5, 0.5, 0.9973]]}}, "values": {"formation_energy_eV_per_atom": -0.87, "energy_above_hull_meV_per_atom": 13, "cohesive_energy_eV_per_atom": 3.9, "band_gap_eV": 0.0, "states_at_fermi_level_per_eV_per_atom": 0.25, "unenhanced_sommerfeld_coefficient_mJ_per_K2_per_mol_of_atoms": 0.59, "density_g_per_cm3": 4.41, "volume_Å3_per_atom": 26.83, "magnetic_order": "none", "formation_energy_with_spin_orbit_eV_per_atom": -0.869, "band_gap_with_spin_orbit_eV": 0.0, "states_at_fermi_level_with_spin_orbit_per_eV_per_atom": 0.25, "dimensions_of_bonding": 3, "is_polar": true, "nearest_neighbours_Å": {"Sn–P": 2.45, "Ca–P": 2.92, "Sr–P": 3.0}, "neighbours": {"Sr": "5 P (1 at 3.00 and 4 at 3.02 Å) [SrP₅ square pyramid]", "Ca": "5 P (1 at 2.92 and 4 at 3.02 Å) [CaP₅ square pyramid]", "Sn1": "1 P at 2.45 Å and 4 Sn at 3.15 Å", "Sn2": "1 P at 2.47 Å and 4 Sn at 3.15 Å", "P1": "1 Sn at 2.45 Å, 1 Sr at 3.00 Å and 4 Ca at 3.02 Å [PSnSrCa₄ octahedron]", "P2": "1 Sn at 2.47 Å, 1 Ca at 2.92 Å and 4 Sr at 3.02 Å [PSnCaSr₄ octahedron]"}, "shortest_distances_of_other_pairs_Å": {"Sr–Sn": 3.4, "Ca–Sn": 3.46}, "lowest_mixture_of_other_formulas": [{"formula": "CaSnP", "space_group": "P4/nmm", "share_of_atoms": 0.5, "formation_energy_eV_per_atom": -0.874, "structure_is_by_analogy": true}, {"formula": "SrSnP", "space_group": "P4/nmm", "share_of_atoms": 0.5, "formation_energy_eV_per_atom": -0.893, "structure_is_from": "the Materials Project"}], "energy_above_that_mixture_meV_per_atom": 13}, "notes_on_the_results": {"notes": ["Through its 5 P, Sr shares edges with 4 Sr and 4 Ca, and corners with 4 Sr (Sr–P–Sr 179°). Through its 5 P, Ca shares edges with 4 Sr and 4 Ca, and corners with 4 Ca (Ca–P–Ca 176°). That count leaves out Sn.", "The formation energy is relative to fcc Sr (ferromagnetic in r²SCAN+rVV10, unlike the real metal; the moments lower that metal by about 8 meV per Sr atom), fcc Ca, grey Sn and black P (measured enthalpies usually start from red P or else from white P, which lies higher).", "No moments survive from a start with parallel spins."]}, "run_times": {"relaxation_and_ground_state": ["The learned potential PET-MAD, first guess at the structure, which DFT may not use (6 atoms): 12 s on 4 vCPUs (Intel Xeon).", "r²SCAN+rVV10 single point, 4 runs (6 atoms): from 9 s (192 k-points, light settings) to 19 s (512 k-points) on 4 vCPUs (AMD EPYC), summing to 54 s.", "r²SCAN+rVV10 relaxation (6 atoms, 216 k-points, 6 steps): 21 s on 4 vCPUs (AMD EPYC).", "r²SCAN+rVV10 single point with band energies (6 atoms, 294 k-points, bands at 144 k-points): 14 s on 16 vCPUs (AMD EPYC).", "r²SCAN+rVV10 single point with density of states (6 atoms, 128 k-points, 1,024-point k-mesh for the density of states): 23 s on 4 vCPUs (AMD EPYC).", "r²SCAN+rVV10+SOC single point with density of states (6 atoms, 128 k-points, 1,024-point k-mesh for the density of states): 29 s on 16 vCPUs (AMD EPYC).", "Together these used 19 vCPU-minutes."]}}